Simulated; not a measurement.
{"formula": "Ce2SeCl2F2", "space_group": "R-3m", "property": "refractive index and optical absorption", "method": {"name": "r²SCAN+rVV10 by independent particles, moved to HSE06's gap, without excitons, local fields, phonons or spin–orbit coupling", "program": "dft", "known_error": "We have no test on magnets, and in our tests on 54 other crystals with direct gaps over 1.2 eV, it missed the refractive index measured below the gap by 3% on average."}, "notes": ["Spin–orbit coupling, which is left out, splits a partly filled f shell, and may change the gap and this spectrum markedly.", "The onsets share the error of HSE06's gap. We have no test on such magnets, and in our tests on 44 magnetic insulators of 3d metals HSE06 missed the measured gap by 0.7 eV on average.", "The remaining notes are on the crystal's structure and ground state.", "r²SCAN leaves the 4f electron of trivalent Ce at the Fermi level, which can make an insulator a metal. A partly filled 4f shell has several states in r²SCAN, and a calculation can end in one that is up to 0.1 eV per atom above the lowest.", "r²SCAN+rVV10 can choose the wrong magnetic order, or give one to a crystal that really has none."], "caution": "Some of these results are doubtful; see the notes after them.", "structure": {"cell": {"a": 4.145, "c": 31.083}, "sites": [["Ce", "6c", 0, 0, 0.2671], ["Se", "3a", 0, 0, 0], ["Cl", "6c", 0, 0, 0.1219], ["F", "6c", 0, 0, 0.4]], "relaxed_in": "r²SCAN+rVV10", "starting_structure": "a calculated one, made by putting other elements into a structure from the Materials Project or the Crystallography Open Database and relaxing it with the learned potential PET-OMat"}, "values": {"refractive_index_at_long_wavelengths": 1.91, "electronic_permittivity": 3.64, "refractive_index_at_589_nm": 1.94, "refractive_index_at_589_nm_by_polarisation": {"across c": 1.94, "along c": 1.95}, "birefringence_at_long_wavelengths": 0.002, "birefringence_at_589_nm": 0.006, "abbe_number": 35, "onset_of_direct_absorption_at_1_per_μm_eV": 3.65, "onset_above_band_gap_eV": 0.0, "onset_of_direct_absorption_at_10_per_μm_eV": 5.58, "direct_absorption_at_589_nm_per_μm": 0, "efficiency_of_an_ideal_solar_cell_0.5_μm_thick_by_direct_absorption_percent": 0.5}, "ground_state": {"method": "r²SCAN+rVV10", "program": "dft", "energy_above_hull_meV_per_atom": 20, "magnetic_order": "antiferromagnetic", "kind_of_order_is_decided_in_this_method": false}, "notes_on_the_results": {"notes": ["Every transition is moved up by 2.67 eV, which makes the least direct gap 3.65 eV, as in HSE06. That is also its band gap.", "The transition across r²SCAN+rVV10's least direct gap is forbidden or nearly so: its Kane energy 2|p|²/m is under 0.01 eV. The first transition at that point whose mean Kane energy is 1 eV or more lies 2.83 eV higher.", "The polarisations' onsets lie close together: their spread, from where one reaches 1 per μm to where all do, is 0.03 eV.", "Up to 11 eV, the mean ε₂, smoothed by 0.1 eV, has 5 peaks, of which the lowest in energy and the most prominent are 0.28 at 4.3 eV, 2.3 at 6.3 eV, 6.5 at 9.1 eV and 4.1 at 10.6 eV.", "The shift exceeds the gap that it corrects, so the strength of the absorption near the edge is uncertain. Where that absorption is strong, the index is uncertain too, even at long wavelengths. In a magnet one shift for all transitions is crude, and those within an ion's own shell, which colour many such crystals, are missing. Its magnetic order, with its orbitals, has less symmetry than the given structure, and so adds to any difference between polarisations. Domains, or warmth, would average that part out. Local fields would lower the index and the absorption most for light polarised perpendicular to its layers. In our tests on four layered semiconductors, that index less the one within the layers was 0.2 to 0.6 too high, so a large birefringence may be half the real one, and a small one many times too small or of the wrong sign. r²SCAN+rVV10 misplaces the f levels of Ce, so the transitions from or to them are unreliable.", "The order of its spins splits polarisations that the given structure makes alike, so the spread of the onsets is unsure, and the birefringence may owe something to that order.", "The remaining notes are on the crystal's structure and ground state.", "The magnetic order is undecided, since the states that were compared may fill their orbitals differently.", "Beside the open 4f shell of trivalent Ce, the gap in r²SCAN+rVV10 usually opens at the 4f levels, and one of this size was typically a third of HSE06's in our tests."]}, "run_times": {"this_property": ["HSE06 single point with band energies, with its SCF unconverged, 2 runs (28 atoms, 12 k-points, bands at 7 k-points, spin-polarised): 3.6 to 4.8 min each on 16 vCPUs.", "PBEsol+U single point, 2 runs (28 atoms, 4 k-points, spin-polarised): 27 to 94 s each on 4 vCPUs (Intel Xeon).", "PBEsol+U single point (28 atoms, 4 k-points, spin-polarised): 72 s on 16 vCPUs (AMD EPYC).", "PBEsol+U search for the lowest filling of the orbitals (28 atoms, 4 k-points, spin-polarised, light settings): 1.9 min on 4 vCPUs (Intel Xeon).", "HSE06 single point with band energies (28 atoms, 12 k-points, bands at 7 k-points, spin-polarised): 10 min on 32 vCPUs (Intel Xeon).", "r²SCAN+rVV10 single point with independent-particle optics, 2 runs (28 atoms, 72 k-points, spin-polarised): 6.7 min (1 k-point for the optics, 136 empty bands) and 45 min (212 empty bands, k·p interpolation between the k-points) on 16 vCPUs (AMD EPYC).", "Together these used 22 vCPU-hours."]}}